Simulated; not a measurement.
{"formula": "Ba2Sr6RhAu", "space_group": "Fm-3m", "property": "electric field gradients and quadrupole couplings", "method": {"name": "r²SCAN", "program": "dft", "known_error": "In our tests on 74 crystals, none a known magnet or with a U, 83 quadrupole couplings lay typically 10% from the measured ones, but small ones can be far off, and in four salts with nearly degenerate d orbitals Fe's Mössbauer splittings were mostly 1.6 to 3 times too large."}, "notes": ["The gradients are for atoms at rest. Vzz is the tensor's principal value of largest size. A coupling is the size of eQVzz/h, for the isotope's tabulated quadrupole moment Q (Stone, IAEA, INDC(NDS)-0833, 2021).", "Spin–orbit coupling is left out, which can move the gradients at and beside Au. In our tests it moved some heavy elements' by next to nothing, and Bi's in Bi₂Se₃ by over half.", "The gradients are those of the magnetic state, whose order, uneven filling of the orbitals or slight distortion can give a site a gradient or an asymmetry that the structure's symmetry forbids. Where it makes a site's atoms differ, the largest is given. An NQR line leaves out the hyperfine field of that order, which would split it.", "The remaining notes are on the crystal's structure and ground state.", "r²SCAN can give a metal moments that are too large, or that the real one lacks, and can choose the wrong order."], "structure": {"cell": {"a": 12.304}, "sites": [["Ba", "8c", 0.25, 0.25, 0.25], ["Sr", "24e", 0.2427, 0, 0], ["Rh", "4a", 0, 0, 0], ["Au", "4b", 0.5, 0.5, 0.5]], "relaxed_in": "r²SCAN", "starting_structure": "a calculated one from the Alexandria database"}, "values": {"sites": {"Ba": {"Vzz_1e21_V_per_m2": 0.0}, "Sr": {"Vzz_1e21_V_per_m2": -7.29, "asymmetry": 0.0, "Vzz_axis": "along ⟨100⟩ (along its bonds to Au and Rh)", "isotope": "87Sr", "quadrupole_coupling_size_MHz": 53.8, "highest_NQR_line_MHz": 8.97}, "Rh": {"Vzz_1e21_V_per_m2": 0.0}, "Au": {"Vzz_1e21_V_per_m2": 0.0}}}, "ground_state": {"method": "r²SCAN", "program": "dft", "energy_above_hull_meV_per_atom": 29, "magnetic_order": "ferromagnetic"}, "notes_on_the_results": {"notes": ["Among the atoms of Sr, Vzz lies along 3 different directions."]}, "run_times": {"this_property": ["r²SCAN single point with electric field gradients, 2 runs (10 atoms, spin-polarised): 26 s (432 k-points) and 59 s (1,024 k-points) on 16 vCPUs (AMD EPYC)."]}}